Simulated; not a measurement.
{"formula": "CaCu2Ga2", "space_group": "I4/mmm", "property": "Bader charges", "method": {"name": "r²SCAN, with Bader's analysis of the density", "program": "our DFT code", "known_error": "In our tests on over 100 crystals, our DFT code's and VASP's mean charges of an element differed by 0.01 e in the median, and by about 0.3 e at most, in perchlorates, where our DFT code's match a calculation with all the electrons."}, "notes": ["A Bader charge is not an oxidation state: in a salt it's usually smaller, and in an alloy it also counts how the atoms share the space.", "Our own script averages the atoms' charges, and gives any maximum of the density on a bond between two like atoms of a non-metal or metalloid to those atoms.", "Electrons between the atoms, as in an electride, count as an atom's unless the density has a maximum there."], "values": {"mean_charges_e": {"Ca": 1.42, "Cu": -0.41, "Ga": -0.3}, "mean_basin_volumes_Å3": {"Ca": 14.0, "Cu": 17.1, "Ga": 19.9}}, "structure": {"cell": {"a": 4.227, "c": 9.855}, "sites": [["Ca", "2a", 0, 0, 0], ["Cu", "4d", 0, 0.5, 0.25], ["Ga", "4e", 0, 0, 0.3704]], "relaxed_in": "r²SCAN", "starting_structure": "a calculated one from the Alexandria database"}, "ground_state": {"method": "r²SCAN", "program": "our DFT code", "energy_above_hull_meV_per_atom": 28, "magnetic_order": "none"}, "run_times": {"this_property": ["Our DFT code, r²SCAN single point with Bader charges (5 atoms, 972 k-points): 18 s on 4 vCPUs (AMD EPYC)."]}}